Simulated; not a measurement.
{"material": "amorphous Si₀.₈Hf₀.₂O₁.₄₅N₀.₃₆ on GaN", "family": "amorphous insulators on GaN and silicon carbide", "design": {"channel": "GaN", "host": "Si", "guest": "Hf", "share": 0.2, "nitrogen": 0.2}, "what": "one periodic stack of amorphous Si₀.₈Hf₀.₂O₁.₄₅N₀.₃₆ and GaN(0001), with two interfaces", "formula": "Ga120Hf9H18N138O72Si36", "method": "Quenched from the melt with the learned potential PET-MAD, and partly relaxed in r²SCAN with the channel's inner planes held. The barriers use this stack's line-up, HSE06 edges for the channel, and dielectric-dependent PBE0 edges for the vibrating glass. The channel is two mirrored halves, whose backs are capped with hydrogen and face each other across a gap.", "check_against_measurements": {"summary": "Barriers for holes were compared with 18 photoemission values from three groups, mostly of simple oxides on GaN. A change of insulator within one group's values was 0.63 eV off, against 1.03 eV for predicting no change, but among the metal oxides alone it was hardly better than predicting no change. Barriers for electrons failed the same check (1.6 eV off, no better than no change), and oxynitrides, the interface's own dipole and the other properties are unchecked.", "properties": {"barrier for holes": {"bar": "missed, with an error in a change of 0.63 eV, where 0.5 was allowed and predicting no change gives 1.03", "least_change_taken_as_resolved": "0.65 eV"}}, "failed": {"barrier for electrons": "an error in a change of 1.63 eV, against a bar of 0.50 and 1.60 for predicting no change"}}, "known_limit": "Against 12 measured cases on GaN and SiC, ten of this method's conduction edges were within about 0.8 eV, as often high as low. MgO's was about 3 eV too low, and that of an oxide of Al and Ti 1.5 eV too high. So a change in the barrier for electrons between insulators was no better than predicting none.", "caveats": ["By our own rule, a cell is partly crystallised if its cations' strongest Bragg peak is over half a perfect crystal's. Glassy ones have 0.15 to 0.4 of it, and some lie between.", "The hybrid's gaps of these glasses can miss those of real films by about 2 eV either way. Silica's is 9.9 eV against a measured 8.9 (Afanas'ev and Stesmans, 2000), and MgO's barriers on GaN are 2.3 eV for holes and 0.1 for electrons, against a measured 1.2 and 2.8 (Supardan and colleagues, 2019)."], "against_photoemission": "This very pair wasn't compared. In the check's SiO₂ on GaN, the barrier for holes is within 0.1 eV of the median of 2 series of measurements (whose values span 1.2 eV). Nitrogen moves the valence edge, and this design may miss by another amount.", "quench_ps": 13.8, "partly_crystallised": false, "strongest_bragg_peak_of_the_cations": 0.207, "barriers_ev": {"electrons": 2.824, "holes": 0.873}, "r2scan_gap_at_one_k_point_ev": 1.615, "largest_force_left_ev_angstrom": 0.096, "structure_from_learned_potential": {"lattice_angstrom": [[9.567, 5.524, 0.0], [-9.567, 5.524, 0.0], [0.0, 0.0, 47.305]], "sites_fractional": [["Ga", 0.0024, 0.5128, 0.5908], ["Ga", 0.1488, 0.8219, 0.5924], ["Ga", 0.0077, 0.9949, 0.5916], ["Ga", 0.171, 0.337, 0.5953], ["Ga", 0.3375, 0.681, 0.5945], ["Ga", 0.3332, 0.1609, 0.5944], ["Ga", 0.5021, 0.4967, 0.5934], ["Ga", 0.6688, 0.8293, 0.5915], ["Ga", 0.5007, 0.9986, 0.5864], ["Ga", 0.6687, 0.334, 0.5934], ["Ga", 0.8384, 0.6639, 0.5945], ["Ga", 0.8364, 0.1675, 0.5945], ["N", 0.1751, 0.6706, 0.5774], ["N", 0.3307, 0.9936, 0.58], ["N", 0.1704, 0.1707, 0.5801], ["N", 0.3377, 0.509, 0.5822], ["N", 0.5058, 0.8353, 0.5786], ["N", 0.4972, 0.3272, 0.5801], ["N", 0.6679, 0.6596, 0.5797], ["N", 0.839, 0.0009, 0.5805], ["N", 0.6687, 0.1666, 0.58], ["N", 0.8279, 0.4953, 0.5781], ["N", 0.9889, 0.825, 0.5763], ["N", 0.0036, 0.3393, 0.5817], ["Ga", 0.1682, 0.6674, 0.5373], ["Ga", 0.3312, 0.9992, 0.5379], ["Ga", 0.1674, 0.1676, 0.5386], ["Ga", 0.334, 0.5016, 0.5394], ["Ga", 0.5001, 0.8316, 0.5371], ["Ga", 0.4996, 0.3325, 0.5386], ["Ga", 0.6677, 0.6648, 0.5385], ["Ga", 0.8345, 0.0003, 0.5386], ["Ga", 0.6687, 0.1687, 0.5378], ["Ga", 0.8325, 0.5004, 0.5377], ["Ga", 0.998, 0.8317, 0.5368], ["Ga", 0.0011, 0.3345, 0.5391], ["N", 0.0, 0.5, 0.5247], ["N", 0.1667, 0.8333, 0.5247], ["N", 0.0, 0.0, 0.5247], ["N", 0.1667, 0.3333, 0.5247], ["N", 0.3333, 0.6667, 0.5247], ["N", 0.3333, 0.1667, 0.5247], ["N", 0.5, 0.5, 0.5247], ["N", 0.6667, 0.8333, 0.5247], ["N", 0.5, 0.0, 0.5247], ["N", 0.6667, 0.3333, 0.5247], ["N", 0.8333, 0.6667, 0.5247], ["N", 0.8333, 0.1667, 0.5247], ["Ga", 0.0, 0.5, 0.4833], ["Ga", 0.1667, 0.8333, 0.4833], ["Ga", 0.0, 0.0, 0.4833], ["Ga", 0.1667, 0.3333, 0.4833], ["Ga", 0.3333, 0.6667, 0.4833], ["Ga", 0.3333, 0.1667, 0.4833], ["Ga", 0.5, 0.5, 0.4833], ["Ga", 0.6667, 0.8333, 0.4833], ["Ga", 0.5, 0.0, 0.4833], ["Ga", 0.6667, 0.3333, 0.4833], ["Ga", 0.8333, 0.6667, 0.4833], ["Ga", 0.8333, 0.1667, 0.4833], ["N", 0.1667, 0.6667, 0.4698], ["N", 0.3333, 1.0, 0.4698], ["N", 0.1667, 0.1667, 0.4698], ["N", 0.3333, 0.5, 0.4698], ["N", 0.5, 0.8333, 0.4698], ["N", 0.5, 0.3333, 0.4698], ["N", 0.6667, 0.6667, 0.4698], ["N", 0.8333, 1.0, 0.4698], ["N", 0.6667, 0.1667, 0.4698], ["N", 0.8333, 0.5, 0.4698], ["N", 0.0, 0.8333, 0.4698], ["N", 1.0, 0.3333, 0.4698], ["Ga", 0.1667, 0.6667, 0.4284], ["Ga", 0.3333, 1.0, 0.4284], ["Ga", 0.1667, 0.1667, 0.4284], ["Ga", 0.3333, 0.5, 0.4284], ["Ga", 0.5, 0.8333, 0.4284], ["Ga", 0.5, 0.3333, 0.4284], ["Ga", 0.6667, 0.6667, 0.4284], ["Ga", 0.8333, 1.0, 0.4284], ["Ga", 0.6667, 0.1667, 0.4284], ["Ga", 0.8333, 0.5, 0.4284], ["Ga", 0.0, 0.8333, 0.4284], ["Ga", 1.0, 0.3333, 0.4284], ["N", 0.0, 0.5, 0.4149], ["N", 0.1667, 0.8333, 0.4149], ["N", 0.0, 0.0, 0.4149], ["N", 0.1667, 0.3333, 0.4149], ["N", 0.3333, 0.6667, 0.4149], ["N", 0.3333, 0.1667, 0.4149], ["N", 0.5, 0.5, 0.4149], ["N", 0.6667, 0.8333, 0.4149], ["N", 0.5, 0.0, 0.4149], ["N", 0.6667, 0.3333, 0.4149], ["N", 0.8333, 0.6667, 0.4149], ["N", 0.8333, 0.1667, 0.4149], ["Ga", 0.0, 0.5, 0.3735], ["Ga", 0.1667, 0.8333, 0.3735], ["Ga", 0.0, 0.0, 0.3735], ["Ga", 0.1667, 0.3333, 0.3735], ["Ga", 0.3333, 0.6667, 0.3735], ["Ga", 0.3333, 0.1667, 0.3735], ["Ga", 0.5, 0.5, 0.3735], ["Ga", 0.6667, 0.8333, 0.3735], ["Ga", 0.5, 0.0, 0.3735], ["Ga", 0.6667, 0.3333, 0.3735], ["Ga", 0.8333, 0.6667, 0.3735], ["Ga", 0.8333, 0.1667, 0.3735], ["N", 0.1667, 0.6667, 0.36], ["N", 0.3333, 1.0, 0.36], ["N", 0.1667, 0.1667, 0.36], ["N", 0.3333, 0.5, 0.36], ["N", 0.5, 0.8333, 0.36], ["N", 0.5, 0.3333, 0.36], ["N", 0.6667, 0.6667, 0.36], ["N", 0.8333, 1.0, 0.36], ["N", 0.6667, 0.1667, 0.36], ["N", 0.8333, 0.5, 0.36], ["N", 0.0, 0.8333, 0.36], ["N", 1.0, 0.3333, 0.36], ["H", 0.3333, 1.0, 0.3384], ["H", 0.1667, 0.1667, 0.3384], ["H", 0.3333, 0.5, 0.3384], ["H", 0.5, 0.8333, 0.3384], ["H", 0.6667, 0.6667, 0.3384], ["H", 0.6667, 0.1667, 0.3384], ["H", 0.8333, 0.5, 0.3384], ["H", 0.0, 0.8333, 0.3384], ["H", 1.0, 0.3333, 0.3384], ["Ga", 0.0048, 0.5064, 0.0029], ["Ga", 0.1722, 0.8354, 0.0007], ["Ga", 0.0002, 0.0001, 0.9967], ["Ga", 0.1716, 0.3346, 0.0006], ["Ga", 0.3336, 0.6664, 0.0001], ["Ga", 0.3381, 0.1667, 0.9985], ["Ga", 0.5045, 0.5042, 0.001], ["Ga", 0.6679, 0.8374, 0.9996], ["Ga", 0.5037, 0.0035, 0.0038], ["Ga", 0.6775, 0.3392, 0.9984], ["Ga", 0.8354, 0.673, 0.0018], ["Ga", 0.8353, 0.1694, 0.9999], ["N", 0.1699, 0.6693, 0.0153], ["N", 0.3352, 0.0042, 0.0148], ["N", 0.1691, 0.1639, 0.0119], ["N", 0.3361, 0.5006, 0.0138], ["N", 0.4992, 0.8316, 0.0145], ["N", 0.5051, 0.3343, 0.0114], ["N", 0.6689, 0.6723, 0.014], ["N", 0.8395, 0.0036, 0.0131], ["N", 0.6725, 0.1742, 0.0148], ["N", 0.8371, 0.5052, 0.0147], ["N", 0.0054, 0.8394, 0.0127], ["N", 0.0039, 0.3366, 0.0125], ["Ga", 0.1676, 0.6676, 0.0557], ["Ga", 0.3332, 0.0007, 0.0554], ["Ga", 0.1667, 0.1649, 0.054], ["Ga", 0.3337, 0.5004, 0.0549], ["Ga", 0.4998, 0.8322, 0.0552], ["Ga", 0.5008, 0.3326, 0.054], ["Ga", 0.667, 0.6679, 0.0551], ["Ga", 0.8347, 0.0003, 0.0543], ["Ga", 0.6681, 0.1686, 0.0553], ["Ga", 0.8332, 0.5002, 0.0554], ["Ga", 0.0013, 0.8351, 0.0544], ["Ga", 0.0002, 0.3332, 0.0547], ["N", 0.0, 0.5, 0.0684], ["N", 0.1667, 0.8333, 0.0684], ["N", 0.0, 0.0, 0.0684], ["N", 0.1667, 0.3333, 0.0684], ["N", 0.3333, 0.6667, 0.0684], ["N", 0.3333, 0.1667, 0.0684], ["N", 0.5, 0.5, 0.0684], ["N", 0.6667, 0.8333, 0.0684], ["N", 0.5, 0.0, 0.0684], ["N", 0.6667, 0.3333, 0.0684], ["N", 0.8333, 0.6667, 0.0684], ["N", 0.8333, 0.1667, 0.0684], ["Ga", 0.0, 0.5, 0.1098], ["Ga", 0.1667, 0.8333, 0.1098], ["Ga", 0.0, 0.0, 0.1098], ["Ga", 0.1667, 0.3333, 0.1098], ["Ga", 0.3333, 0.6667, 0.1098], ["Ga", 0.3333, 0.1667, 0.1098], ["Ga", 0.5, 0.5, 0.1098], ["Ga", 0.6667, 0.8333, 0.1098], ["Ga", 0.5, 0.0, 0.1098], ["Ga", 0.6667, 0.3333, 0.1098], ["Ga", 0.8333, 0.6667, 0.1098], ["Ga", 0.8333, 0.1667, 0.1098], ["N", 0.1667, 0.6667, 0.1233], ["N", 0.3333, 1.0, 0.1233], ["N", 0.1667, 0.1667, 0.1233], ["N", 0.3333, 0.5, 0.1233], ["N", 0.5, 0.8333, 0.1233], ["N", 0.5, 0.3333, 0.1233], ["N", 0.6667, 0.6667, 0.1233], ["N", 0.8333, 1.0, 0.1233], ["N", 0.6667, 0.1667, 0.1233], ["N", 0.8333, 0.5, 0.1233], ["N", 0.0, 0.8333, 0.1233], ["N", 1.0, 0.3333, 0.1233], ["Ga", 0.1667, 0.6667, 0.1647], ["Ga", 0.3333, 1.0, 0.1647], ["Ga", 0.1667, 0.1667, 0.1647], ["Ga", 0.3333, 0.5, 0.1647], ["Ga", 0.5, 0.8333, 0.1647], ["Ga", 0.5, 0.3333, 0.1647], ["Ga", 0.6667, 0.6667, 0.1647], ["Ga", 0.8333, 1.0, 0.1647], ["Ga", 0.6667, 0.1667, 0.1647], ["Ga", 0.8333, 0.5, 0.1647], ["Ga", 0.0, 0.8333, 0.1647], ["Ga", 1.0, 0.3333, 0.1647], ["N", 0.0, 0.5, 0.1782], ["N", 0.1667, 0.8333, 0.1782], ["N", 0.0, 0.0, 0.1782], ["N", 0.1667, 0.3333, 0.1782], ["N", 0.3333, 0.6667, 0.1782], ["N", 0.3333, 0.1667, 0.1782], ["N", 0.5, 0.5, 0.1782], ["N", 0.6667, 0.8333, 0.1782], ["N", 0.5, 0.0, 0.1782], ["N", 0.6667, 0.3333, 0.1782], ["N", 0.8333, 0.6667, 0.1782], ["N", 0.8333, 0.1667, 0.1782], ["Ga", 0.0, 0.5, 0.2196], ["Ga", 0.1667, 0.8333, 0.2196], ["Ga", 0.0, 0.0, 0.2196], ["Ga", 0.1667, 0.3333, 0.2196], ["Ga", 0.3333, 0.6667, 0.2196], ["Ga", 0.3333, 0.1667, 0.2196], ["Ga", 0.5, 0.5, 0.2196], ["Ga", 0.6667, 0.8333, 0.2196], ["Ga", 0.5, 0.0, 0.2196], ["Ga", 0.6667, 0.3333, 0.2196], ["Ga", 0.8333, 0.6667, 0.2196], ["Ga", 0.8333, 0.1667, 0.2196], ["N", 0.1667, 0.6667, 0.2331], ["N", 0.3333, 1.0, 0.2331], ["N", 0.1667, 0.1667, 0.2331], ["N", 0.3333, 0.5, 0.2331], ["N", 0.5, 0.8333, 0.2331], ["N", 0.5, 0.3333, 0.2331], ["N", 0.6667, 0.6667, 0.2331], ["N", 0.8333, 1.0, 0.2331], ["N", 0.6667, 0.1667, 0.2331], ["N", 0.8333, 0.5, 0.2331], ["N", 0.0, 0.8333, 0.2331], ["N", 1.0, 0.3333, 0.2331], ["H", 0.3333, 1.0, 0.2547], ["H", 0.1667, 0.1667, 0.2547], ["H", 0.3333, 0.5, 0.2547], ["H", 0.5, 0.8333, 0.2547], ["H", 0.6667, 0.6667, 0.2547], ["H", 0.6667, 0.1667, 0.2547], ["H", 0.8333, 0.5, 0.2547], ["H", 0.0, 0.8333, 0.2547], ["H", 1.0, 0.3333, 0.2547], ["O", 0.0146, 0.5617, 0.9625], ["Si", 0.6141, 0.6603, 0.8758], ["Si", 0.213, 0.0114, 0.6472], ["N", 0.6673, 0.8752, 0.9612], ["N", 0.5067, 0.65, 0.777], ["O", 0.3453, 0.13, 0.9576], ["O", 0.0287, 0.5853, 0.8341], ["O", 0.6414, 0.525, 0.8689], ["O", 0.1033, 0.8086, 0.8069], ["O", 0.0338, 0.0747, 0.7782], ["O", 0.0806, 0.8754, 0.915], ["O", 0.1255, 0.9596, 0.6177], ["Si", 0.3588, 0.4421, 0.6517], ["N", 0.0352, 0.5275, 0.7273], ["Si", 0.3222, 0.8246, 0.6595], ["O", 0.0706, 0.2936, 0.9122], ["O", 0.6226, 0.8355, 0.8164], ["Si", 0.267, 0.9664, 0.7425], ["O", 0.3966, 0.292, 0.869], ["Si", 0.8851, 0.9758, 0.8638], ["Si", 0.0544, 0.0784, 0.7439], ["O", 0.3663, 0.1439, 0.6362], ["N", 0.4632, 0.5846, 0.8561], ["Si", 0.1139, 0.5479, 0.6985], ["O", 0.8437, 0.2951, 0.9057], ["Si", 0.041, 0.9875, 0.9248], ["N", 0.5939, 0.6547, 0.9116], ["Si", 0.9571, 0.2744, 0.8889], ["Si", 0.2748, 0.3646, 0.715], ["Si", 0.1887, 0.2938, 0.9306], ["O", 0.3683, 0.0245, 0.7154], ["Si", 0.7855, 0.6486, 0.7623], ["Si", 0.8614, 0.5455, 0.9512], ["O", 0.2421, 0.4976, 0.7055], ["O", 0.2478, 0.1317, 0.8106], ["Hf", 0.9151, 0.7462, 0.8224], ["O", 0.3344, 0.7644, 0.6294], ["O", 0.7428, 0.0164, 0.6811], ["O", 0.1185, 0.604, 0.7817], ["O", 0.4773, 0.9271, 0.869], ["O", 0.1506, 0.2436, 0.7321], ["Si", 0.6704, 0.8061, 0.785], ["O", 0.4111, 0.5991, 0.6628], ["N", 0.307, 0.3296, 0.6813], ["O", 0.0042, 0.2084, 0.6734], ["O", 0.276, 0.7055, 0.6868], ["O", 0.5623, 0.1848, 0.8916], ["N", 0.7847, 0.5088, 0.8111], ["Si", 0.1801, 0.6764, 0.9488], ["O", 0.4001, 0.0261, 0.8276], ["O", 0.5081, 0.7365, 0.7133], ["N", 0.7013, 0.677, 0.7327], ["Hf", 0.396, 0.2131, 0.9067], ["N", 0.3116, 0.7483, 0.824], ["O", 0.6353, 0.7851, 0.6289], ["Si", 0.4854, 0.4406, 0.8524], ["Si", 0.1484, 0.6897, 0.8109], ["O", 0.875, 0.5638, 0.9166], ["O", 0.3489, 0.0322, 0.7718], ["Si", 0.6551, 0.0227, 0.9522], ["O", 0.8872, 0.9748, 0.6425], ["O", 0.7998, 0.398, 0.8591], ["O", 0.921, 0.9725, 0.9011], ["Si", 0.5124, 0.052, 0.7002], ["O", 0.7274, 0.7686, 0.6804], ["Si", 0.9803, 0.267, 0.8382], ["O", 0.5028, 0.4368, 0.8187], ["Hf", 0.9916, 0.6799, 0.6584], ["N", 0.5115, 0.0192, 0.9643], ["O", 0.8904, 0.6742, 0.6929], ["O", 0.98, 0.9829, 0.9555], ["N", 0.2063, 0.3347, 0.6343], ["O", 0.7397, 0.3915, 0.9606], ["O", 0.1725, 0.3056, 0.9628], ["O", 0.466, 0.9479, 0.6717], ["Si", 0.085, 0.0962, 0.8111], ["O", 0.9328, 0.6601, 0.7573], ["O", 0.0468, 0.3855, 0.8635], ["O", 0.1606, 0.6607, 0.9153], ["Si", 0.5424, 0.5615, 0.752], ["Si", 0.7341, 0.6438, 0.6989], ["Hf", 0.5521, 0.326, 0.6606], ["Si", 0.3581, 0.9882, 0.9514], ["O", 0.4135, 0.4507, 0.7329], ["N", 0.1901, 0.8596, 0.6606], ["O", 0.2814, 0.6265, 0.9625], ["O", 0.9108, 0.7172, 0.864], ["O", 0.8377, 0.7176, 0.635], ["N", 0.8936, 0.1354, 0.8642], ["Si", 0.513, 0.5044, 0.9303], ["Si", 0.0699, 0.6449, 0.7517], ["O", 0.0393, 0.5315, 0.6685], ["O", 0.8008, 0.1569, 0.9618], ["O", 0.3493, 0.3913, 0.9193], ["N", 0.6373, 0.9919, 0.9156], ["O", 0.6994, 0.9231, 0.7624], ["Si", 0.3513, 0.8875, 0.846], ["Si", 0.8564, 0.0952, 0.658], ["O", 0.1982, 0.7996, 0.7438], ["O", 0.8419, 0.6705, 0.9628], ["O", 0.1367, 0.0728, 0.6662], ["O", 0.9146, 0.007, 0.7261], ["Hf", 0.7057, 0.9187, 0.72], ["Hf", 0.4429, 0.6676, 0.8175], ["Si", 0.5231, 0.0196, 0.8974], ["O", 0.1492, 0.0087, 0.7374], ["O", 0.5786, 0.2052, 0.6861], ["Hf", 0.7357, 0.3856, 0.8963], ["O", 0.5158, 0.5233, 0.9629], ["O", 0.6029, 0.0253, 0.7225], ["O", 0.5649, 0.3911, 0.9195], ["Hf", 0.0599, 0.7299, 0.8891], ["O", 0.2158, 0.8512, 0.8647], ["O", 0.8951, 0.3175, 0.8177], ["Si", 0.6175, 0.4166, 0.799], ["Si", 0.7672, 0.8099, 0.6473], ["O", 0.6854, 0.362, 0.6315], ["O", 0.8225, 0.1695, 0.6325], ["O", 0.1811, 0.1437, 0.9185], ["Si", 0.3789, 0.1094, 0.8019], ["O", 0.626, 0.4932, 0.6853], ["O", 0.5335, 0.2469, 0.7989], ["O", 0.4872, 0.4516, 0.6332], ["O", 0.0095, 0.6475, 0.6172], ["N", 0.9718, 0.9655, 0.835], ["Hf", 0.7174, 0.8592, 0.9227], ["Si", 0.3864, 0.6476, 0.6932], ["Si", 0.1493, 0.2242, 0.6631], ["O", 0.3788, 0.001, 0.9158], ["N", 0.6315, 0.4866, 0.7667], ["Si", 0.8725, 0.4465, 0.8286], ["N", 0.7972, 0.7606, 0.7888], ["O", 0.7281, 0.8282, 0.8697], ["O", 0.0904, 0.2423, 0.8207], ["N", 0.2175, 0.837, 0.9617]]}, "structure_after_r2scan": {"lattice_angstrom": [[9.567, 5.524, 0.0], [-9.567, 5.524, 0.0], [0.0, 0.0, 47.305]], "sites_fractional": [["Ga", 0.9993, 0.5123, 0.5911], ["Ga", 0.146, 0.821, 0.593], ["Ga", 0.0058, 0.9941, 0.5915], ["Ga", 0.1677, 0.3359, 0.5953], ["Ga", 0.3344, 0.6803, 0.5947], ["Ga", 0.33, 0.1594, 0.5947], ["Ga", 0.4992, 0.4956, 0.5938], ["Ga", 0.6659, 0.8277, 0.5918], ["Ga", 0.4981, 0.9974, 0.5874], ["Ga", 0.6661, 0.3331, 0.5938], ["Ga", 0.8365, 0.6633, 0.5948], ["Ga", 0.8333, 0.166, 0.595], ["N", 0.172, 0.6697, 0.5775], ["N", 0.3284, 0.9931, 0.5802], ["N", 0.1685, 0.1701, 0.58], ["N", 0.3353, 0.5081, 0.5823], ["N", 0.5033, 0.8343, 0.5787], ["N", 0.4945, 0.3263, 0.5803], ["N", 0.6655, 0.6584, 0.5798], ["N", 0.8365, 0.9996, 0.5807], ["N", 0.6661, 0.1655, 0.5802], ["N", 0.8252, 0.4943, 0.5782], ["N", 0.9871, 0.8242, 0.5762], ["N", 0.0002, 0.3383, 0.5818], ["Ga", 0.1679, 0.6674, 0.5375], ["Ga", 0.331, 0.9992, 0.5382], ["Ga", 0.1674, 0.1677, 0.5386], ["Ga", 0.3337, 0.5017, 0.5396], ["Ga", 0.4999, 0.8318, 0.5374], ["Ga", 0.4993, 0.3324, 0.5389], ["Ga", 0.6675, 0.6646, 0.5387], ["Ga", 0.8342, 0.0002, 0.5388], ["Ga", 0.6682, 0.1684, 0.5382], ["Ga", 0.832, 0.5003, 0.5379], ["Ga", 0.9978, 0.8315, 0.5368], ["Ga", 0.0006, 0.3345, 0.5393], ["N", 0.0, 0.5, 0.5247], ["N", 0.1667, 0.8333, 0.5247], ["N", 0.0, 0.0, 0.5247], ["N", 0.1667, 0.3333, 0.5247], ["N", 0.3333, 0.6667, 0.5247], ["N", 0.3333, 0.1667, 0.5247], ["N", 0.5, 0.5, 0.5247], ["N", 0.6667, 0.8333, 0.5247], ["N", 0.5, 0.0, 0.5247], ["N", 0.6667, 0.3333, 0.5247], ["N", 0.8333, 0.6667, 0.5247], ["N", 0.8333, 0.1667, 0.5247], ["Ga", 0.0, 0.5, 0.4833], ["Ga", 0.1667, 0.8333, 0.4833], ["Ga", 0.0, 0.0, 0.4833], ["Ga", 0.1667, 0.3333, 0.4833], ["Ga", 0.3333, 0.6667, 0.4833], ["Ga", 0.3333, 0.1667, 0.4833], ["Ga", 0.5, 0.5, 0.4833], ["Ga", 0.6667, 0.8333, 0.4833], ["Ga", 0.5, 0.0, 0.4833], ["Ga", 0.6667, 0.3333, 0.4833], ["Ga", 0.8333, 0.6667, 0.4833], ["Ga", 0.8333, 0.1667, 0.4833], ["N", 0.1667, 0.6667, 0.4698], ["N", 0.3333, 1.0, 0.4698], ["N", 0.1667, 0.1667, 0.4698], ["N", 0.3333, 0.5, 0.4698], ["N", 0.5, 0.8333, 0.4698], ["N", 0.5, 0.3333, 0.4698], ["N", 0.6667, 0.6667, 0.4698], ["N", 0.8333, 1.0, 0.4698], ["N", 0.6667, 0.1667, 0.4698], ["N", 0.8333, 0.5, 0.4698], ["N", 0.0, 0.8333, 0.4698], ["N", 1.0, 0.3333, 0.4698], ["Ga", 0.1667, 0.6667, 0.4284], ["Ga", 0.3333, 1.0, 0.4284], ["Ga", 0.1667, 0.1667, 0.4284], ["Ga", 0.3333, 0.5, 0.4284], ["Ga", 0.5, 0.8333, 0.4284], ["Ga", 0.5, 0.3333, 0.4284], ["Ga", 0.6667, 0.6667, 0.4284], ["Ga", 0.8333, 1.0, 0.4284], ["Ga", 0.6667, 0.1667, 0.4284], ["Ga", 0.8333, 0.5, 0.4284], ["Ga", 0.0, 0.8333, 0.4284], ["Ga", 1.0, 0.3333, 0.4284], ["N", 0.0, 0.5, 0.4149], ["N", 0.1667, 0.8333, 0.4149], ["N", 0.0, 0.0, 0.4149], ["N", 0.1667, 0.3333, 0.4149], ["N", 0.3333, 0.6667, 0.4149], ["N", 0.3333, 0.1667, 0.4149], ["N", 0.5, 0.5, 0.4149], ["N", 0.6667, 0.8333, 0.4149], ["N", 0.5, 0.0, 0.4149], ["N", 0.6667, 0.3333, 0.4149], ["N", 0.8333, 0.6667, 0.4149], ["N", 0.8333, 0.1667, 0.4149], ["Ga", 0.0, 0.5, 0.3735], ["Ga", 0.1667, 0.8333, 0.3735], ["Ga", 0.0, 0.0, 0.3735], ["Ga", 0.1667, 0.3333, 0.3735], ["Ga", 0.3333, 0.6667, 0.3735], ["Ga", 0.3333, 0.1667, 0.3735], ["Ga", 0.5, 0.5, 0.3735], ["Ga", 0.6667, 0.8333, 0.3735], ["Ga", 0.5, 0.0, 0.3735], ["Ga", 0.6667, 0.3333, 0.3735], ["Ga", 0.8333, 0.6667, 0.3735], ["Ga", 0.8333, 0.1667, 0.3735], ["N", 0.1667, 0.6667, 0.36], ["N", 0.3333, 1.0, 0.36], ["N", 0.1667, 0.1667, 0.36], ["N", 0.3333, 0.5, 0.36], ["N", 0.5, 0.8333, 0.36], ["N", 0.5, 0.3333, 0.36], ["N", 0.6667, 0.6667, 0.36], ["N", 0.8333, 1.0, 0.36], ["N", 0.6667, 0.1667, 0.36], ["N", 0.8333, 0.5, 0.36], ["N", 0.0, 0.8333, 0.36], ["N", 1.0, 0.3333, 0.36], ["H", 0.3333, 1.0, 0.3384], ["H", 0.1667, 0.1667, 0.3384], ["H", 0.3333, 0.5, 0.3384], ["H", 0.5, 0.8333, 0.3384], ["H", 0.6667, 0.6667, 0.3384], ["H", 0.6667, 0.1667, 0.3384], ["H", 0.8333, 0.5, 0.3384], ["H", 0.0, 0.8333, 0.3384], ["H", 1.0, 0.3333, 0.3384], ["Ga", 0.0031, 0.5055, 0.0027], ["Ga", 0.1708, 0.8345, 0.0007], ["Ga", 0.0002, 1.0, 0.9973], ["Ga", 0.1701, 0.3335, 0.0005], ["Ga", 0.3319, 0.6654, 0.9998], ["Ga", 0.3362, 0.166, 0.9983], ["Ga", 0.5031, 0.5034, 0.0005], ["Ga", 0.6674, 0.8378, 0.9985], ["Ga", 0.5021, 0.0033, 0.0035], ["Ga", 0.6755, 0.3382, 0.9985], ["Ga", 0.835, 0.6721, 0.0013], ["Ga", 0.8335, 0.1682, 0.9995], ["N", 0.1686, 0.6683, 0.0153], ["N", 0.3339, 0.0035, 0.0148], ["N", 0.1687, 0.1641, 0.0124], ["N", 0.3349, 0.5, 0.0136], ["N", 0.4986, 0.8313, 0.014], ["N", 0.5037, 0.3339, 0.0115], ["N", 0.668, 0.672, 0.0134], ["N", 0.838, 0.003, 0.0129], ["N", 0.6713, 0.1734, 0.0147], ["N", 0.8362, 0.5046, 0.0147], ["N", 0.0041, 0.838, 0.0129], ["N", 0.0022, 0.3357, 0.0124], ["Ga", 0.1675, 0.6674, 0.0556], ["Ga", 0.333, 0.0007, 0.0554], ["Ga", 0.1667, 0.165, 0.0541], ["Ga", 0.3335, 0.5003, 0.0548], ["Ga", 0.4998, 0.8322, 0.0549], ["Ga", 0.5005, 0.3326, 0.0539], ["Ga", 0.6668, 0.6681, 0.0547], ["Ga", 0.8342, 0.0001, 0.0541], ["Ga", 0.6679, 0.1685, 0.0552], ["Ga", 0.8331, 0.5003, 0.0553], ["Ga", 0.0009, 0.8347, 0.0544], ["Ga", 0.9999, 0.3331, 0.0546], ["N", 0.0, 0.5, 0.0684], ["N", 0.1667, 0.8333, 0.0684], ["N", 0.0, 0.0, 0.0684], ["N", 0.1667, 0.3333, 0.0684], ["N", 0.3333, 0.6667, 0.0684], ["N", 0.3333, 0.1667, 0.0684], ["N", 0.5, 0.5, 0.0684], ["N", 0.6667, 0.8333, 0.0684], ["N", 0.5, 0.0, 0.0684], ["N", 0.6667, 0.3333, 0.0684], ["N", 0.8333, 0.6667, 0.0684], ["N", 0.8333, 0.1667, 0.0684], ["Ga", 0.0, 0.5, 0.1098], ["Ga", 0.1667, 0.8333, 0.1098], ["Ga", 0.0, 0.0, 0.1098], ["Ga", 0.1667, 0.3333, 0.1098], ["Ga", 0.3333, 0.6667, 0.1098], ["Ga", 0.3333, 0.1667, 0.1098], ["Ga", 0.5, 0.5, 0.1098], ["Ga", 0.6667, 0.8333, 0.1098], ["Ga", 0.5, 0.0, 0.1098], ["Ga", 0.6667, 0.3333, 0.1098], ["Ga", 0.8333, 0.6667, 0.1098], ["Ga", 0.8333, 0.1667, 0.1098], ["N", 0.1667, 0.6667, 0.1233], ["N", 0.3333, 1.0, 0.1233], ["N", 0.1667, 0.1667, 0.1233], ["N", 0.3333, 0.5, 0.1233], ["N", 0.5, 0.8333, 0.1233], ["N", 0.5, 0.3333, 0.1233], ["N", 0.6667, 0.6667, 0.1233], ["N", 0.8333, 1.0, 0.1233], ["N", 0.6667, 0.1667, 0.1233], ["N", 0.8333, 0.5, 0.1233], ["N", 0.0, 0.8333, 0.1233], ["N", 1.0, 0.3333, 0.1233], ["Ga", 0.1667, 0.6667, 0.1647], ["Ga", 0.3333, 1.0, 0.1647], ["Ga", 0.1667, 0.1667, 0.1647], ["Ga", 0.3333, 0.5, 0.1647], ["Ga", 0.5, 0.8333, 0.1647], ["Ga", 0.5, 0.3333, 0.1647], ["Ga", 0.6667, 0.6667, 0.1647], ["Ga", 0.8333, 1.0, 0.1647], ["Ga", 0.6667, 0.1667, 0.1647], ["Ga", 0.8333, 0.5, 0.1647], ["Ga", 0.0, 0.8333, 0.1647], ["Ga", 1.0, 0.3333, 0.1647], ["N", 0.0, 0.5, 0.1782], ["N", 0.1667, 0.8333, 0.1782], ["N", 0.0, 0.0, 0.1782], ["N", 0.1667, 0.3333, 0.1782], ["N", 0.3333, 0.6667, 0.1782], ["N", 0.3333, 0.1667, 0.1782], ["N", 0.5, 0.5, 0.1782], ["N", 0.6667, 0.8333, 0.1782], ["N", 0.5, 0.0, 0.1782], ["N", 0.6667, 0.3333, 0.1782], ["N", 0.8333, 0.6667, 0.1782], ["N", 0.8333, 0.1667, 0.1782], ["Ga", 0.0, 0.5, 0.2196], ["Ga", 0.1667, 0.8333, 0.2196], ["Ga", 0.0, 0.0, 0.2196], ["Ga", 0.1667, 0.3333, 0.2196], ["Ga", 0.3333, 0.6667, 0.2196], ["Ga", 0.3333, 0.1667, 0.2196], ["Ga", 0.5, 0.5, 0.2196], ["Ga", 0.6667, 0.8333, 0.2196], ["Ga", 0.5, 0.0, 0.2196], ["Ga", 0.6667, 0.3333, 0.2196], ["Ga", 0.8333, 0.6667, 0.2196], ["Ga", 0.8333, 0.1667, 0.2196], ["N", 0.1667, 0.6667, 0.2331], ["N", 0.3333, 1.0, 0.2331], ["N", 0.1667, 0.1667, 0.2331], ["N", 0.3333, 0.5, 0.2331], ["N", 0.5, 0.8333, 0.2331], ["N", 0.5, 0.3333, 0.2331], ["N", 0.6667, 0.6667, 0.2331], ["N", 0.8333, 1.0, 0.2331], ["N", 0.6667, 0.1667, 0.2331], ["N", 0.8333, 0.5, 0.2331], ["N", 0.0, 0.8333, 0.2331], ["N", 1.0, 0.3333, 0.2331], ["H", 0.3333, 1.0, 0.2547], ["H", 0.1667, 0.1667, 0.2547], ["H", 0.3333, 0.5, 0.2547], ["H", 0.5, 0.8333, 0.2547], ["H", 0.6667, 0.6667, 0.2547], ["H", 0.6667, 0.1667, 0.2547], ["H", 0.8333, 0.5, 0.2547], ["H", 0.0, 0.8333, 0.2547], ["H", 1.0, 0.3333, 0.2547], ["O", 0.0102, 0.5574, 0.9623], ["Si", 0.6016, 0.6457, 0.8748], ["Si", 0.2066, 0.0095, 0.6476], ["N", 0.6645, 0.873, 0.9597], ["N", 0.4977, 0.644, 0.7773], ["O", 0.3383, 0.127, 0.958], ["O", 0.0161, 0.5739, 0.8324], ["O", 0.6281, 0.509, 0.8685], ["O", 0.0903, 0.7984, 0.8061], ["O", 0.0198, 0.0701, 0.7784], ["O", 0.0667, 0.8652, 0.9153], ["O", 0.1211, 0.9592, 0.6179], ["Si", 0.3508, 0.4382, 0.6518], ["N", 0.0159, 0.5094, 0.7267], ["Si", 0.3127, 0.8209, 0.6599], ["O", 0.0505, 0.2793, 0.9135], ["O", 0.6118, 0.828, 0.8167], ["Si", 0.2475, 0.9503, 0.7417], ["O", 0.3791, 0.2815, 0.8685], ["Si", 0.874, 0.9635, 0.8634], ["Si", 0.0406, 0.0698, 0.7442], ["O", 0.3608, 0.1419, 0.6366], ["N", 0.4545, 0.5728, 0.8542], ["Si", 0.0996, 0.538, 0.6982], ["O", 0.8264, 0.2851, 0.9053], ["Si", 0.0283, 0.9776, 0.9256], ["N", 0.5771, 0.6425, 0.9103], ["Si", 0.9405, 0.2616, 0.8894], ["Si", 0.2644, 0.358, 0.7151], ["Si", 0.1745, 0.2832, 0.9305], ["O", 0.3522, 0.0202, 0.7152], ["Si", 0.7746, 0.64, 0.7624], ["Si", 0.8555, 0.5384, 0.9506], ["O", 0.2293, 0.4899, 0.7052], ["O", 0.2359, 0.1193, 0.8092], ["Hf", 0.9031, 0.731, 0.8222], ["O", 0.3278, 0.7647, 0.6293], ["O", 0.7323, 0.016, 0.6818], ["O", 0.1118, 0.598, 0.7802], ["O", 0.4611, 0.9181, 0.8688], ["O", 0.1438, 0.2335, 0.7321], ["Si", 0.6617, 0.7991, 0.7853], ["O", 0.4022, 0.5947, 0.663], ["N", 0.2989, 0.3257, 0.6814], ["O", 0.9964, 0.2064, 0.6741], ["O", 0.264, 0.6983, 0.6866], ["O", 0.548, 0.1795, 0.8898], ["N", 0.7718, 0.4914, 0.8096], ["Si", 0.1751, 0.6741, 0.9486], ["O", 0.3902, 0.0192, 0.827], ["O", 0.4954, 0.7306, 0.7136], ["N", 0.6914, 0.6732, 0.7329], ["Hf", 0.3819, 0.206, 0.906], ["N", 0.2978, 0.74, 0.824], ["O", 0.6276, 0.7819, 0.6289], ["Si", 0.4724, 0.4266, 0.851], ["Si", 0.1366, 0.6806, 0.8097], ["O", 0.8655, 0.5533, 0.916], ["O", 0.3275, 0.0056, 0.7714], ["Si", 0.6502, 0.0216, 0.9512], ["O", 0.8777, 0.9721, 0.6436], ["O", 0.7905, 0.3862, 0.8579], ["O", 0.9045, 0.9595, 0.9025], ["Si", 0.4983, 0.0471, 0.701], ["O", 0.7164, 0.7649, 0.6806], ["Si", 0.9705, 0.2546, 0.8388], ["O", 0.4913, 0.4147, 0.818], ["Hf", 0.9827, 0.6775, 0.6587], ["N", 0.5067, 0.0181, 0.964], ["O", 0.8818, 0.673, 0.6929], ["O", 0.9849, 0.982, 0.9573], ["N", 0.1982, 0.3318, 0.6344], ["O", 0.7339, 0.3869, 0.9609], ["O", 0.1658, 0.2994, 0.9629], ["O", 0.4554, 0.9432, 0.6725], ["Si", 0.074, 0.085, 0.8111], ["O", 0.9205, 0.6492, 0.7571], ["O", 0.0346, 0.373, 0.8643], ["O", 0.1554, 0.6586, 0.9151], ["Si", 0.5319, 0.5558, 0.752], ["Si", 0.7245, 0.6412, 0.6992], ["Hf", 0.5461, 0.3237, 0.6609], ["Si", 0.3521, 0.9864, 0.9513], ["O", 0.4019, 0.4477, 0.7329], ["N", 0.1815, 0.8567, 0.661], ["O", 0.278, 0.626, 0.9624], ["O", 0.8979, 0.7033, 0.864], ["O", 0.8305, 0.7159, 0.6352], ["N", 0.8815, 0.1224, 0.8646], ["Si", 0.4989, 0.494, 0.9296], ["Si", 0.0552, 0.6312, 0.7504], ["O", 0.0286, 0.5274, 0.6679], ["O", 0.7954, 0.1538, 0.9617], ["O", 0.3348, 0.3814, 0.9188], ["N", 0.6229, 0.9882, 0.9148], ["O", 0.69, 0.9167, 0.7629], ["Si", 0.3363, 0.8799, 0.8455], ["Si", 0.8474, 0.0928, 0.6589], ["O", 0.1809, 0.7837, 0.74], ["O", 0.8395, 0.6652, 0.9626], ["O", 0.1279, 0.0699, 0.6661], ["O", 0.902, 0.0048, 0.726], ["Hf", 0.6925, 0.9143, 0.7207], ["Hf", 0.4318, 0.663, 0.817], ["Si", 0.5092, 0.0158, 0.8965], ["O", 0.1267, 0.9901, 0.7383], ["O", 0.5651, 0.2003, 0.6867], ["Hf", 0.7227, 0.3793, 0.8944], ["O", 0.5052, 0.5149, 0.9623], ["O", 0.5864, 0.0176, 0.7235], ["O", 0.5518, 0.3816, 0.9193], ["Hf", 0.0486, 0.7218, 0.8893], ["O", 0.2012, 0.8459, 0.8642], ["O", 0.8881, 0.304, 0.8174], ["Si", 0.6051, 0.3996, 0.7972], ["Si", 0.7587, 0.8071, 0.6477], ["O", 0.6803, 0.3613, 0.6318], ["O", 0.8164, 0.1671, 0.6328], ["O", 0.1672, 0.134, 0.9181], ["Si", 0.365, 0.0944, 0.8002], ["O", 0.617, 0.4905, 0.6855], ["O", 0.5184, 0.23, 0.7948], ["O", 0.4791, 0.4477, 0.6333], ["O", 0.0049, 0.6477, 0.6172], ["N", 0.9611, 0.9527, 0.8348], ["Hf", 0.6953, 0.8501, 0.9201], ["Si", 0.3743, 0.6413, 0.6934], ["Si", 0.1405, 0.2214, 0.6633], ["O", 0.3682, 0.9978, 0.9157], ["N", 0.6198, 0.4791, 0.766], ["Si", 0.8616, 0.432, 0.8272], ["N", 0.7865, 0.7508, 0.7892], ["O", 0.7173, 0.8147, 0.8694], ["O", 0.0843, 0.2313, 0.8224], ["N", 0.2126, 0.8344, 0.9617]]}, "definitions": "The barrier for holes is the channel's valence edge less the insulator's, and that for electrons is the insulator's conduction edge less the channel's. By our own rule, the glass's valence edge passes over one filled level for every 20 anions, which in oxides usually puts it 0.2 to 0.7 eV under the highest, and with nitrogen can put it further. Its conduction edge passes over up to as many empty levels that are spread over fewer than ten atoms.", "run_times": ["r²SCAN and HSE06 on the channel's crystal (4 atoms): 11 s on 16 vCPUs (Intel Xeon).", "melt, quench and vibrations of the glass with PET-MAD, 6 runs (113 atoms): 1,126 to 2,571 s each on 4 vCPUs (AMD EPYC, Intel Xeon).", "r²SCAN relaxation of the glass in the DFT code, 6 runs (113 atoms): 165 to 603 s each on 16 vCPUs (AMD EPYC, Intel Xeon).", "levels of the glass in the DFT code, once with HSE06 and twice with dielectric-dependent PBE0, 6 runs (113 atoms): 257 to 1,004 s each on 16 vCPUs (AMD EPYC, Intel Xeon).", "melt and quench of the insulator on the channel with PET-MAD, 10 runs (303 atoms): 689 to 1,974 s each on 16 vCPUs (AMD EPYC, Intel Xeon).", "r²SCAN relaxation of the stack in the DFT code, 10 runs (393 atoms): 379 to 1,707 s each on 16 vCPUs (AMD EPYC, Intel Xeon)."]}